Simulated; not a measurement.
{"material": "amorphous SiO₂/largely crystalline HfO₂ with an oxide layer of 75% Ca and 25% Na", "family": "dipole layers between amorphous silica and largely crystalline hafnia", "design": {"dopant": "Ca", "codopant": "Na", "share": 25}, "added_cations_1e14_per_cm2": {"Ca": 5.44, "Na": 1.81}, "method": "Learned potentials made this structure. NEP89 quenched the two films, and PET-MAD relaxed them, and then, with every mass set to 25 u, melted the middle of the stack at 5000 K, held it at 3200 K for 4.5 ps, cooled it to 1400 K in 9 ps and then to 100 K, and relaxed it. r²SCAN at 500 eV (PAW, Γ point, dipole correction) then relaxed it for up to 12 steps, towards 0.12 eV/Å. Atoms tagged 0 stayed where the potentials put them, and those tagged 2 moved as one body. The undoped stacks' and crystalline oxides' values were calculated beforehand in the DFT code, with the same PAW files. A threshold shift is the vacuum step of a blank, which is the same stack with a layer of HfO₂, less this stack's.", "check_against_measurements": "This method missed its check: for six elements, differences between mean shifts were 0.32 V off, where 0.25 was allowed and predicting no change gives 0.44. That supports a large change's direction, and not its size. The other quantities are unchecked. No measured shift was compared for Ca. No measured shift was compared for Na.", "limits": "There is no silicon channel, gate metal or fixed charge, and the layer was put at the interface by hand. The potentials have no explicit long-range electrostatics. PET-MAD's energies favour large dipoles more than r²SCAN's do, so it probably exaggerates differences between layers. The slab's free faces can set its gap. The melt's height is fixed by an assumed volume for each oxide, which the added thickness mostly repeats.", "note": "This is one small glass. Its step scatters from glass to glass by 0.6 to 1.2 V, depending on the layer, so only the mean of many is a prediction. A state's shares are as the DFT code divides it among the atoms, and another division would give other shares.", "zero_of_the_shifts": "The blank only adds HfO₂ to HfO₂, which should shift nothing, yet its vacuum step lies 0.26 ± 0.05 V from that of the stack with no layer, for an unknown cause. So the zero of these shifts is unsure by about that much, and those from the blank were mostly more negative than the measured ones.", "threshold_shift_of_all_cells_V": {"mean": -1.138, "standard_error": 0.086, "cells": 128, "mean_from_the_stack_with_no_layer": -0.874}, "r2SCAN": {"vacuum_step_hafnia_less_silica_eV": -0.672, "slab_gap_eV": 3.984, "highest_filled_state_shares": {"O": 0.92, "Si": 0.0, "Hf": 0.07, "Ca": 0.0, "Na": 0.01}, "lowest_empty_state_shares": {"O": 0.4, "Si": 0.0, "Hf": 0.6, "Ca": 0.0, "Na": 0.0}, "threshold_shift_V": -0.955, "largest_force_left_eV_per_angstrom": 0.107, "dopants": {"Ca": {"effective_coordination_number": 5.0, "oxygen_bond_angstrom": 2.359, "share_of_its_oxygens_on_Si": 0.52, "share_of_its_oxygens_on_Hf": 0.61}, "Na": {"effective_coordination_number": 4.04, "oxygen_bond_angstrom": 2.327, "share_of_its_oxygens_on_Si": 0.11, "share_of_its_oxygens_on_Hf": 0.89}}, "Si_O_Si_bridges": 42, "oxygens_on_one_Si": 12, "O_O_bonds": 0}, "structure_from_the_learned_potentials": {"cell_angstrom": [10.5, 10.5, 29.0], "elements": "O O O Si O Si Si Si O O O O O O Si O Si Si O O O O O O Si O Si O O Si Si Si O Si O O O Si Si O O O O O O O O Si O O O Si O Si O O O O O O Si O Si O Si O Si O Si O Si O O O O O O O Hf O O O O O O Hf Hf Hf O Hf O Hf O O Hf O O O O O O O O O O Hf O O Hf O O O O Hf O Hf Hf O O O O Hf O Hf O O Hf O O O Hf Hf O O Hf Hf Hf Hf O Hf Hf O O Hf O Ca O Na O O Ca Na O Ca Ca O O Ca Ca", "tags": "101000111111111001111000110001010101111100111011101011100000001001110000112112112122122211111222121211211222112211112222212112211111212222212221111111111111111", "positions_angstrom": [[5.602, 7.585, 11.648], [4.009, 0.845, 6.046], [0.92, 9.613, 12.504], [4.506, 9.771, 6.161], [3.148, 3.468, 6.514], [2.521, 4.906, 7.11], [2.84, 4.99, 9.997], [9.088, 2.952, 9.539], [3.187, 8.504, 12.546], [2.252, 2.165, 15.086], [9.478, 0.582, 13.35], [8.126, 6.457, 12.289], [1.345, 5.321, 10.517], [7.418, 3.931, 12.411], [4.153, 9.236, 13.707], [4.399, 2.02, 8.406], [7.486, 9.611, 6.353], [4.037, 2.189, 10.063], [3.464, 0.02, 14.436], [3.294, 1.065, 10.923], [7.602, 9.137, 11.853], [7.993, 0.663, 6.211], [10.472, 0.589, 6.596], [8.596, 8.468, 5.938], [6.033, 9.158, 11.593], [6.245, 5.22, 10.42], [9.773, 7.464, 6.494], [3.448, 8.718, 5.45], [9.188, 4.302, 8.624], [10.209, 9.732, 13.703], [3.411, 1.947, 7.109], [8.533, 5.031, 13.009], [0.634, 7.739, 5.605], [0.965, 2.57, 15.945], [2.069, 1.305, 7.767], [9.456, 8.318, 13.365], [1.257, 6.864, 12.565], [8.68, 7.953, 12.012], [1.084, 5.241, 12.151], [7.568, 2.955, 10.075], [2.666, 6.396, 6.402], [0.243, 10.16, 8.992], [9.504, 8.115, 10.593], [2.977, 3.415, 10.213], [10.07, 4.792, 12.496], [9.349, 5.873, 6.422], [5.76, 9.792, 10.125], [1.711, 8.292, 11.932], [1.503, 8.307, 10.291], [8.902, 1.745, 8.49], [5.261, 2.79, 11.088], [9.834, 4.478, 7.135], [3.838, 6.021, 10.77], [6.596, 3.754, 11.008], [10.237, 2.665, 10.566], [1.863, 9.152, 7.29], [10.144, 7.732, 8.071], [6.03, 9.548, 5.58], [9.42, 3.087, 6.33], [0.948, 4.583, 7.284], [9.185, 1.55, 6.89], [3.348, 5.159, 8.467], [5.343, 6.55, 10.439], [7.209, 9.273, 7.916], [2.166, 7.961, 6.176], [5.317, 9.964, 12.787], [0.081, 8.518, 9.449], [9.932, 2.176, 15.618], [1.078, 0.036, 7.652], [4.611, 9.432, 7.759], [5.838, 8.989, 8.714], [5.655, 7.423, 9.102], [8.27, 7.282, 19.518], [4.597, 8.042, 14.641], [1.658, 4.356, 23.497], [1.687, 6.786, 18.348], [0.074, 8.066, 19.974], [4.097, 0.847, 23.547], [0.706, 8.12, 16.676], [0.303, 0.871, 19.954], [1.694, 2.609, 21.541], [9.86, 6.578, 17.33], [1.657, 0.856, 23.494], [6.91, 7.85, 23.498], [1.233, 1.594, 17.297], [5.535, 4.35, 22.024], [0.287, 4.352, 22.022], [8.203, 6.099, 23.122], [0.413, 4.43, 19.929], [6.637, 6.07, 19.264], [1.759, 6.774, 15.672], [1.099, 2.592, 19.291], [2.826, 1.363, 19.389], [4.1, 4.349, 23.548], [5.535, 0.848, 22.025], [9.348, 0.852, 23.55], [7.806, 0.742, 16.349], [1.696, 9.6, 21.54], [8.243, 0.808, 19.088], [9.351, 4.351, 23.548], [9.958, 9.529, 17.928], [8.37, 4.76, 19.323], [9.666, 2.604, 21.732], [0.845, 4.108, 16.447], [5.703, 2.955, 14.706], [8.201, 9.598, 23.123], [9.671, 9.604, 21.734], [4.418, 2.598, 21.734], [8.681, 9.245, 19.521], [5.637, 4.236, 19.88], [6.945, 6.101, 21.539], [9.669, 6.101, 21.728], [4.844, 10.196, 16.901], [4.275, 2.637, 19.237], [5.359, 7.419, 19.851], [2.244, 5.347, 17.078], [8.2, 2.601, 23.125], [4.42, 9.598, 21.732], [6.946, 9.595, 21.541], [6.91, 4.353, 23.495], [1.659, 7.849, 23.491], [6.4, 0.469, 17.826], [1.696, 6.097, 21.536], [5.483, 3.829, 16.404], [6.434, 5.52, 17.299], [4.42, 6.098, 21.732], [0.284, 0.854, 22.024], [2.783, 4.022, 18.703], [2.194, 9.444, 17.14], [3.909, 5.036, 16.037], [3.148, 0.526, 16.377], [7.786, 2.845, 19.485], [9.351, 7.849, 23.544], [4.363, 2.278, 17.242], [0.287, 7.85, 22.02], [5.538, 7.848, 22.025], [2.951, 6.098, 23.12], [2.95, 2.6, 23.123], [4.1, 7.848, 23.548], [10.073, 6.226, 19.283], [2.951, 9.597, 23.122], [6.943, 2.599, 21.542], [6.907, 0.849, 23.495], [9.512, 0.94, 17.321], [9.63, 2.724, 18.356], [8.025, 2.028, 14.276], [7.09, 9.201, 18.291], [3.245, 6.246, 19.879], [6.849, 2.826, 17.747], [5.686, 1.223, 19.702], [1.792, 9.751, 19.355], [5.642, 7.981, 16.659], [0.232, 9.481, 15.22], [8.914, 4.606, 16.693], [3.27, 6.312, 14.048], [8.432, 4.72, 14.566], [2.259, 4.469, 12.93], [3.803, 2.366, 13.347], [0.993, 1.043, 11.071]]}, "structure_after_r2SCAN": {"cell_angstrom": [10.5, 10.5, 29.0], "elements": "O O O Si O Si Si Si O O O O O O Si O Si Si O O O O O O Si O Si O O Si Si Si O Si O O O Si Si O O O O O O O O Si O O O Si O Si O O O O O O Si O Si O Si O Si O Si O Si O O O O O O O Hf O O O O O O Hf Hf Hf O Hf O Hf O O Hf O O O O O O O O O O Hf O O Hf O O O O Hf O Hf Hf O O O O Hf O Hf O O Hf O O O Hf Hf O O Hf Hf Hf Hf O Hf Hf O O Hf O Ca O Na O O Ca Na O Ca Ca O O Ca Ca", "tags": "101000111111111001111000110001010101111100111011101011100000001001110000112112112122122211111222121211211222112211112222212112211111212222212221111111111111111", "positions_angstrom": [[5.553, 7.664, 11.663], [4.009, 0.845, 6.046], [0.875, 9.708, 12.296], [4.506, 9.771, 6.161], [3.148, 3.468, 6.514], [2.521, 4.906, 7.11], [2.809, 5.043, 9.994], [8.961, 2.974, 9.521], [3.202, 8.747, 12.408], [2.302, 2.546, 14.834], [9.507, 0.766, 13.007], [8.101, 6.557, 12.184], [1.299, 5.378, 10.463], [7.554, 3.954, 12.21], [4.125, 9.543, 13.574], [4.399, 2.02, 8.406], [7.486, 9.611, 6.353], [4.0, 2.202, 10.043], [3.427, 0.373, 14.18], [3.205, 1.1, 10.862], [7.608, 9.189, 11.665], [7.993, 0.663, 6.211], [10.472, 0.589, 6.596], [8.596, 8.468, 5.938], [6.027, 9.233, 11.542], [6.153, 5.266, 10.472], [9.773, 7.464, 6.494], [3.448, 8.718, 5.45], [9.188, 4.302, 8.624], [10.184, 9.92, 13.48], [3.411, 1.947, 7.109], [8.512, 5.146, 12.898], [0.634, 7.739, 5.605], [1.0, 2.977, 15.645], [2.069, 1.305, 7.767], [9.402, 8.49, 13.294], [1.294, 7.029, 12.46], [8.689, 8.038, 11.931], [1.088, 5.409, 12.108], [7.377, 3.006, 9.842], [2.666, 6.396, 6.402], [0.243, 10.16, 8.992], [9.584, 8.121, 10.57], [2.973, 3.47, 10.248], [10.099, 4.967, 12.55], [9.349, 5.873, 6.422], [5.7, 9.836, 10.078], [1.75, 8.433, 11.788], [1.584, 8.315, 10.158], [8.902, 1.745, 8.49], [5.226, 2.809, 11.079], [9.834, 4.478, 7.135], [3.775, 6.121, 10.755], [6.551, 3.777, 10.932], [10.002, 2.77, 10.664], [1.863, 9.152, 7.29], [10.144, 7.732, 8.071], [6.03, 9.548, 5.58], [9.42, 3.087, 6.33], [0.948, 4.583, 7.284], [9.185, 1.55, 6.89], [3.348, 5.159, 8.467], [5.297, 6.615, 10.459], [7.209, 9.273, 7.916], [2.166, 7.961, 6.176], [5.387, 10.135, 12.696], [0.124, 8.533, 9.413], [10.008, 2.514, 15.267], [1.078, 0.036, 7.652], [4.611, 9.432, 7.759], [5.838, 8.989, 8.714], [5.655, 7.423, 9.102], [8.311, 7.764, 19.192], [4.536, 8.385, 14.558], [1.707, 4.854, 23.165], [1.731, 7.226, 18.028], [0.128, 8.547, 19.649], [4.146, 1.345, 23.215], [0.774, 8.512, 16.421], [0.334, 1.35, 19.627], [1.742, 3.107, 21.209], [9.905, 6.998, 17.032], [1.706, 1.354, 23.162], [6.958, 8.348, 23.166], [1.262, 2.026, 17.014], [5.583, 4.848, 21.692], [0.335, 4.85, 21.69], [8.252, 6.597, 22.79], [0.449, 4.91, 19.608], [6.677, 6.553, 18.932], [1.796, 7.18, 15.368], [1.131, 3.076, 18.976], [2.882, 1.828, 19.068], [4.148, 4.847, 23.216], [5.583, 1.346, 21.693], [9.396, 1.35, 23.218], [7.869, 1.146, 16.044], [1.744, 10.098, 21.208], [8.293, 1.284, 18.767], [9.399, 4.849, 23.215], [9.989, 9.976, 17.628], [8.406, 5.228, 18.994], [9.715, 3.102, 21.4], [0.873, 4.52, 16.116], [5.635, 3.35, 14.359], [8.25, 10.096, 22.791], [9.72, 10.102, 21.402], [4.467, 3.096, 21.402], [8.708, 9.722, 19.219], [5.675, 4.722, 19.546], [6.993, 6.599, 21.206], [9.718, 6.599, 21.396], [4.899, 10.669, 16.582], [4.303, 3.131, 18.916], [5.397, 7.909, 19.503], [2.27, 5.766, 16.767], [8.249, 3.099, 22.793], [4.468, 10.096, 21.4], [6.994, 10.093, 21.209], [6.958, 4.851, 23.162], [1.708, 8.347, 23.159], [6.449, 0.945, 17.502], [1.744, 6.595, 21.203], [5.581, 4.271, 16.042], [6.464, 6.012, 16.989], [4.468, 6.596, 21.4], [0.332, 1.352, 21.692], [2.79, 4.472, 18.394], [2.241, 9.884, 16.857], [3.951, 5.438, 15.774], [3.183, 0.959, 16.113], [7.809, 3.31, 19.163], [9.4, 8.347, 23.212], [4.453, 2.763, 16.939], [0.335, 8.348, 21.687], [5.586, 8.346, 21.693], [2.999, 6.596, 22.788], [2.998, 3.098, 22.791], [4.148, 8.346, 23.216], [10.104, 6.697, 18.99], [3.0, 10.095, 22.79], [6.992, 3.097, 21.21], [6.955, 1.347, 23.162], [9.576, 1.374, 17.035], [9.68, 3.192, 18.036], [8.076, 2.245, 14.005], [7.116, 9.687, 17.997], [3.31, 6.766, 19.536], [6.962, 3.314, 17.372], [5.777, 1.764, 19.358], [1.821, 10.24, 19.044], [5.664, 8.43, 16.474], [0.252, 9.842, 14.977], [8.917, 5.01, 16.505], [3.388, 6.614, 13.814], [8.228, 4.876, 14.438], [2.303, 4.665, 12.837], [3.766, 2.73, 13.118], [0.863, 1.228, 11.123]]}, "run_times": ["melt and quench of 2 cells with the learned potential PET-MAD, 64 runs (159 atoms): 2,047 to 5,089 s each on 4 vCPUs (AMD EPYC, Intel Xeon).", "r²SCAN relaxation, 128 runs (159 atoms): 94 to 1,174 s each on 16 vCPUs (AMD EPYC, Intel Xeon).", "HSE06 single point, 4 runs (159 atoms): 416 to 817 s each on 16 vCPUs (AMD EPYC, Intel Xeon)."]}